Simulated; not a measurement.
{"step": "H in the O vacancy → the vacancy + H on a nearby anion, in a cell of charge +1", "site": "a vacancy of O", "place": "1.1 Å into the amorphous Al₂O₃ from interface 1, β-Ga₂O₃(-201) under amorphous Al₂O₃", "stack": "amorphous Al₂O₃ on β-Ga₂O₃(-201)", "series": ["the reactions of one O vacancy (at O253, a vacancy of O) in a stack of amorphous Al₂O₃ on β-Ga₂O₃(-201), by the reagent", "the step H in the O vacancy → the vacancy + H on a nearby anion, in a cell of charge +1, at the O vacancy of amorphous Al₂O₃ in a stack of amorphous Al₂O₃ on β-Ga₂O₃(-201), by its depth at interface 1, β-Ga₂O₃(-201) under amorphous Al₂O₃"], "model": "The clean cell has 270 atoms and is 10.6 × 10.6 Å in the plane. It repeats 14 Å of β-Ga₂O₃ and 11 Å of amorphous Al₂O₃, with no vacuum. The periodic stack has 14 Å of β-Ga₂O₃(-201), at its own lattice, and 11 Å of amorphous Al₂O₃, with two abrupt interfaces and no hydrogen. The glass was melted and quenched between the crystal's faces, with springs to keep the crystal whole, on the learned potential NEP89, and then annealed on the learned potential PET-MAD, while a restraint kept the layers from polarising along the normal. This one was chosen from 8 that r²SCAN relaxed, by their energies, gaps, built-in fields and odd coordinations. r²SCAN aged it by keeping whichever of 350 local disturbances lowered it, and relaxed its atoms and its period. It keeps a mean in-plane tension of 4 GPa, the interfaces' own included. It is one model of many possible local structures. The Al₂O₃ has partly ordered, following the crystal, with its O in five planes, so it is no true glass, though its band edges are taken as the glass's.", "method": "Plane-wave PAW DFT in our DFT code, with waves that fade out about a cutoff of 510 eV and end at 561, the one k-point (¼, ¼, ¼) and 0.01 eV of Gaussian smearing. A model of springs sketched routes for this step, with its possible partners and the sides from which they meet. A learned potential followed those, and proposed 4 routes. The meta-GGA r²SCAN took a single point at each one's top, and relaxed the ends of the lowest 3, with all atoms free in a fixed lattice. It ran a climbing-image nudged elastic band of five inner images on 1 of them. The screened hybrid HSE06 then relaxed that route's ends and band again. The values in the double range-separated hybrid HISS are single points on HSE06's structures. A charge's periodic images are removed by this study's own solution of Komsa and Pasquarello's model for layered dielectrics. A band edge is the bulk's in the same functional, lined up by the potential in its layer. Every functional's start, top and end were solved with a search for lower electronic states. This is one step at one site of one model, and another mechanism can be lower. The energies have no vibrations, tunnelling or temperature.", "known_errors": "Against 10 measured activation energies of H₂'s reaction with dangling bonds and of the H's loss, with zero-point terms, HSE06 was 0.35 eV off on average (16% of their size). That missed our marks, but beat predicting no change between like cases. The others' mean misses were: HISS 0.36 eV (17%), r²SCAN 0.39 eV (18%). At the Si and Ge of a channel, its barriers counted from H₂ in the gas were on average 0.33 eV too low (21%), and its energies to free an H atom 0.48 eV too high (18%). Some of the measured barriers count from H₂ dissolved in the oxide, which could move that first error by 0.1 eV (6%) either way. Those are all in Si, SiGe, SiC or SiO₂, and no other material's, passivant's or step's energy was checked. In 162 cases drawn at random, a wider search from another seed found a top over 0.1 eV lower in r²SCAN for 11, by up to 1.05 eV (65% of its barrier). In 124 cases, VASP's r²SCAN barrier on the same structures differed by 0.01 eV on average (0.9%).", "notes": ["In r²SCAN the end lies under 0.03 eV below the top, and so is hardly a minimum.", "In r²SCAN another route's end, with the products placed otherwise, lies 0.07 eV under this one's, so the barrier from there is that much higher."], "conventions": "The reaction energy is the end's less the start's. Each is this route's own local minimum, with the reactants or the products side by side, and their lowest form can lie well under it. Atoms keep their numbers in the clean stack, but for added ones and the site's own H, which follow those, and z runs across the layers. Each near atom is given in one periodic image, so a bond may cross the cell's edge. An IAO charge is an atom's charge in our DFT code's intrinsic atomic orbitals. This thin cell's gap is wider than the bulk's, so it can hold a carrier on atoms that it would leave in a thick layer.", "bonds_in_HSE06": {"broken": ["Al153–H271", "Al161–H271"], "formed": ["O144–H271"]}, "barrier_eV": {"HSE06": 2.11, "HISS": 2.38, "r²SCAN": 2.19}, "reverse_barrier_eV": {"HSE06": 0.08, "HISS": 0.1, "r²SCAN": 0.02}, "reaction_energy_eV": {"HSE06": 2.03, "HISS": 2.28, "r²SCAN": 2.17}, "agreement_of_the_functionals": {"spread_of_the_barrier": "0.27 eV, or 13% of HSE06's barrier", "all_give_the_reaction_energy_one_sign": true}, "paths": {"HSE06": {"distance_along_it_angstrom": [0.0, 0.32, 0.62, 0.97, 1.27, 1.62, 1.97], "uncorrected_energy_eV": [0.0, 0.05, 0.25, 0.79, 1.56, 2.12, 2.04], "lengths_angstrom": {"O144–H271": [2.77, 2.63, 2.35, 1.98, 1.63, 1.21, 1.03], "Al153–H271": [1.78, 1.81, 1.86, 1.96, 2.07, 2.24, 2.42], "Al161–H271": [1.75, 1.76, 1.79, 1.89, 2.02, 2.21, 2.41], "Al181–H271": [2.61, 2.51, 2.43, 2.43, 2.47, 2.55, 2.64]}}, "r²SCAN": {"distance_along_it_angstrom": [0.0, 0.32, 0.65, 1.02, 1.35, 1.68, 1.88], "uncorrected_energy_eV": [0.0, 0.05, 0.29, 0.92, 1.77, 2.19, 2.17], "lengths_angstrom": {"O144–H271": [2.78, 2.63, 2.34, 1.95, 1.56, 1.17, 1.06], "Al153–H271": [1.78, 1.81, 1.86, 1.97, 2.11, 2.27, 2.38], "Al161–H271": [1.75, 1.75, 1.8, 1.91, 2.06, 2.25, 2.37], "Al181–H271": [2.6, 2.5, 2.43, 2.43, 2.48, 2.57, 2.62]}}}, "hydrogen's_vibrations_in_r²SCAN": {"moving_atoms_with_all_others_held": ["H271"], "harmonic_modes_per_cm": {"start": [840, 995, 1539], "top": ["428i", 1182, 1210], "end": [1152, 1170, 1920]}, "zero_point_energy_to_add_eV": {"barrier": {"H": -0.061, "D": -0.043}, "reverse_barrier": {"H": -0.115, "D": -0.081}, "reaction_energy": {"H": 0.054, "D": 0.038}}}, "rates": {"about": "Estimates as (kT/h) exp(−barrier/kT), with any zero-point term above, and with no entropy or tunnelling. They are for atoms that already lie as at that end, so the supply of a reactant isn't in them. A barrier under 0.15 eV has none, nor has a path with no top between its ends, or an end that is held or that lies over a dip. The isotope ratio is from the harmonic partition functions of the modes above. An error of 0.1 eV is a factor of 18 at 125 °C, and of 6 at 400 °C.", "forward at 125 °C": {"log10_per_second": {"HSE06": -13.0, "HISS": -16.4, "r²SCAN": -14.0}, "spread_in_decades": 3.4, "rate_over_that_with_D_for_every_moving_H": 1.8}, "forward at 400 °C": {"log10_per_second": {"HSE06": -2.2, "HISS": -4.2, "r²SCAN": -2.8}, "spread_in_decades": 2.0, "rate_over_that_with_D_for_every_moving_H": 1.6}}, "electrons_in_HSE06": {"gap of β-Ga₂O₃, eV": 4.19, "start": {"iao_charges": {"H271": -0.25, "Al161": 1.27, "Al153": 1.29, "Al181": 1.31, "O144": -0.76}, "localised orbitals over the valence edge of β-Ga₂O₃": [{"eV": 6.38, "spin": "both", "filling": 0.0, "largest_shares": {"H271": 0.1, "Al153": 0.05, "Al161": 0.05, "Al181": 0.03}}]}, "top": {"iao_charges": {"H271": 0.21, "Al161": 1.02, "Al153": 1.07, "Al181": 1.24, "O144": -0.68}, "localised orbitals over the valence edge of β-Ga₂O₃": [{"eV": 1.4, "spin": "both", "filling": 1.0, "largest_shares": {"H271": 0.24, "Al161": 0.15, "Al153": 0.13, "O144": 0.11}}, {"eV": 5.99, "spin": "both", "filling": 0.0, "largest_shares": {"Al153": 0.09, "H271": 0.07, "Al161": 0.05, "O201": 0.04}}]}, "end": {"iao_charges": {"H271": 0.32, "Al161": 0.96, "Al153": 1.01, "Al181": 1.22, "O144": -0.65}, "localised orbitals over the valence edge of β-Ga₂O₃": [{"eV": 1.69, "spin": "both", "filling": 1.0, "largest_shares": {"Al161": 0.21, "Al153": 0.18, "H271": 0.17, "O211": 0.07}}, {"eV": 6.01, "spin": "both", "filling": 0.0, "largest_shares": {"Al153": 0.07, "H271": 0.06, "Al161": 0.04, "Al181": 0.04}}]}}, "ends_in_HSE06": {"start": [{"atom": "H271", "bonds_angstrom": {"Al161": 1.753, "Al153": 1.781}, "bond_angles_degrees": [134.2]}, {"atom": "Al161", "bonds_angstrom": {"O221": 1.748, "H271": 1.753, "O256": 1.768, "O125": 1.773}, "bond_angles_degrees": [96.5, 98.4, 108.2, 111.1, 119.7, 122.6]}, {"atom": "Al153", "bonds_angstrom": {"O121": 1.766, "O255": 1.772, "O201": 1.772, "H271": 1.781}, "bond_angles_degrees": [99.4, 101.1, 104.5, 109.1, 121.6, 122.2]}, {"atom": "Al181", "bonds_angstrom": {"O210": 1.789, "O211": 1.852, "O250": 1.884, "O240": 1.9, "O233": 2.094}}, {"atom": "O144", "bonds_angstrom": {"Ga56": 1.834, "Ga60": 1.839, "Ga46": 1.926}, "bond_angles_degrees": [110.7, 121.2, 123.2]}], "end": [{"atom": "H271", "bonds_angstrom": {"O144": 1.028}}, {"atom": "Al161", "bonds_angstrom": {"O221": 1.787, "O256": 1.81, "O125": 1.844}, "bond_angles_degrees": [103.7, 106.6, 116.1]}, {"atom": "Al153", "bonds_angstrom": {"O201": 1.809, "O255": 1.809, "O121": 1.825}, "bond_angles_degrees": [101.0, 104.3, 116.2]}, {"atom": "Al181", "bonds_angstrom": {"O210": 1.825, "O211": 1.858, "O250": 1.873, "O240": 1.934, "O233": 2.124}}, {"atom": "O144", "bonds_angstrom": {"H271": 1.028, "Ga56": 1.933, "Ga60": 1.944, "Ga46": 2.096}, "bond_angles_degrees": [94.2, 101.4, 103.6, 110.2, 119.6, 122.0]}]}, "near_atoms_in_HSE06_angstrom": {"start": {"H271": [-0.75, 0.81, 0.89], "O144": [0.59, -0.68, -1.03], "Al161": [0.04, 2.33, 0.51], "Al153": [-2.32, 0.09, 0.48], "O125": [0.06, 2.1, -1.25], "Ga46": [-0.38, 0.32, -2.35], "O121": [-2.14, -0.02, -1.27], "Ga60": [2.35, -0.33, -0.59], "Ga56": [0.16, -2.42, -0.64], "Al181": [0.75, -0.74, 2.36], "O240": [2.28, -0.48, 1.26], "O233": [0.09, -2.36, 1.21], "O211": [-1.04, -0.85, 2.83], "O256": [1.67, 2.65, 1.12], "O255": [-2.78, -1.55, 0.98], "O143": [2.82, 1.35, -1.11], "O250": [1.44, 0.8, 3.19], "O106": [1.18, 0.88, -3.34], "O103": [-0.99, -1.24, -3.33], "O221": [-1.07, 3.41, 1.31], "O201": [-3.43, 1.25, 1.23], "O210": [1.66, -2.03, 3.2], "Al165": [-2.63, 2.8, 1.94], "Al154": [3.46, -1.66, 2.01], "Al179": [1.18, -3.59, 2.17], "O231": [-2.07, 1.94, 3.36], "Al182": [2.11, 4.31, 0.61], "Al166": [1.18, 0.77, 4.94]}, "top, those over 0.1 Å from the start": {"H271": [0.0, 0.0, 0.0], "O144": [0.54, -0.61, -0.89], "Al161": [0.05, 2.14, 0.55], "Al153": [-2.18, 0.06, 0.52]}, "end, those over 0.1 Å from the start": {"H271": [0.13, -0.17, -0.17], "Al161": [0.02, 2.12, 0.58], "Al153": [-2.16, 0.1, 0.53], "Ga46": [-0.43, 0.38, -2.44], "Ga60": [2.47, -0.33, -0.55], "Ga56": [0.17, -2.52, -0.6]}}, "run_times": ["r²SCAN relaxation in our DFT code (270 atoms): 60 s on 16 vCPUs (AMD EPYC).", "r²SCAN single point with a search for lower states in our DFT code, 4 runs (270 atoms): 108 to 215 s each on 16 vCPUs (AMD EPYC, Intel Xeon).", "sketches of the reaction's routes from a model of springs: 4 s on 2 vCPUs (AMD EPYC).", "searches for saddles and their ends with a learned potential, and not DFT (270 atoms): 36 s on one shared H100.", "r²SCAN single point in our DFT code, 4 runs (270 atoms): 39 to 123 s each on 16 vCPUs (AMD EPYC, Intel Xeon).", "r²SCAN relaxation of a reaction's end in our DFT code, 6 runs (270 atoms): 70 to 189 s each on 16 vCPUs (AMD EPYC, Intel Xeon).", "r²SCAN elastic band in our DFT code (270 atoms): 414 s on 16 vCPUs (AMD EPYC).", "HSE06 relaxation in our DFT code (270 atoms): 278 s on 16 vCPUs (AMD EPYC).", "HSE06 single point with a search for lower states in our DFT code (270 atoms): 558 s on 32 vCPUs (AMD EPYC).", "HSE06 relaxation of a reaction's end in our DFT code, 2 runs (270 atoms): 11 to 13 s each on one H200.", "HSE06 elastic band in our DFT code (270 atoms): 67 s on one H200.", "HSE06 single point with a search for lower states in our DFT code, 3 runs (270 atoms): 32 to 38 s each on one H200.", "HISS single point with a search for lower states in our DFT code, 3 runs (270 atoms): 49 to 83 s each on one H200.", "HISS single point with a search for lower states in our DFT code (270 atoms): 734 s on 32 vCPUs (AMD EPYC).", "r²SCAN displacements of hydrogen in our DFT code, 3 runs (270 atoms): 133 to 153 s each on 16 vCPUs (AMD EPYC)."]}